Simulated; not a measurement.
{"formula": "Na2AgF4", "space_group": "P2_1/c", "property": "lattice thermal conductivity", "of": {"temperature_K": 300}, "method": {"name": "the phonons' Boltzmann equation with three-phonon, four-phonon and isotope scattering but none by spins, and wave-like tunnelling between branches, on forces from r²SCAN", "program": "The DFT code, phono3py 4.13 and FourPhonon 1.3, with our own scripts for the force constants", "known_error": "In our test of r²SCAN near 300 K on 7 crystals with such strongly damped phonons, it was typically a factor of 1.4 from the measured value, and mostly too low. None of those was a metal or a magnet, or held hydrogen."}, "notes": ["The crystal is taken as perfectly ordered, and any mixing of its elements on one kind of site, as in a solid solution, would usually lower the conductivity, and greatly if their masses differ widely.", "The conductivity is a mean over directions, for the perfect lattice as it is at 0 K, whether or not that survives to this temperature.", "The force constants were fitted to the forces in 48 randomly displaced supercells, with Born charges found by perturbation theory with PBEsol+U, on the crystal as relaxed in that, with a U of 5 eV on Ag.", "The forces are those of the antiferromagnetic state that was calculated, at 0 K. Heat that the spins carry is left out, and so is their scattering of phonons. That scattering would lower the lattice's part, above all where the spins are disordered. In our test at 300 K, MnF₂, MnO and MnTe, and NiO and Fe₂O₃ with a U, came out at 0.7 to 1.4 times their measured conductivities, but Cr₂O₃ at 3.4 times.", "The strongest bonds set the cubic forces' share, which says little of a loosely held atom.", "The carriers' medians are weighted by the heat that each mode carries, and that of the free path needn't be the product of the other two. These medians follow whichever modes still carry the heat, so more scattering can raise them.", "Branches are counted from the lowest at each wavevector.", "The phonons' mesh has 525 wavevectors, and a listed mode's share of the heat is that of all its equivalent wavevectors together. The modes nearest Γ also stand for the longer waves that the mesh misses, so their shares, and those of the lowest frequencies, depend on the mesh.", "Tunnelling between branches is in the conductivity, and is left out of the shares of the heat and of the medians.", "An element's sites are numbered in the order in which the structure lists them.", "The heat capacity and the diffusivity too are the vibrations' alone.", "Wavevectors q are in the reciprocal axes of the conventional cell.", "The remaining notes are on the crystal's structure and ground state.", "r²SCAN can choose the wrong magnetic order, or give one to a crystal that really has none."], "caution": "Some of these results are doubtful; see the notes after them.", "values": {"conductivity_W_per_m_K": 2.6, "conductivity_by_axis_W_per_m_K": {"a": 2.9, "b": 1.9, "c": 2.6}, "principal_conductivities_W_per_m_K": [1.9, 2.4, 3.4], "isotopically_pure_conductivity_W_per_m_K": 2.6, "conductivity_in_100_nm_grains_W_per_m_K": 2.2, "conductivity_by_axis_within_one_100_nm_grain_W_per_m_K": {"a": 2.5, "b": 1.6, "c": 2.1}, "frequency_below_which_heat_is_carried_in_100_nm_grains_cm-1": {"50%": 59, "90%": 176}, "percent_of_heat_by_the_lowest_three_branches_in_100_nm_grains": 52, "lattice_thermal_diffusivity_mm2_per_s": 0.94, "isochoric_heat_capacity_MJ_per_m3_K": 2.73, "heat_carriers": {"median_free_path_nm": 11, "median_speed_km_per_s": 2.0, "median_lifetime_ps": 5.0, "percent_of_heat_capacity_that_carries_half_the_heat": 1.4}, "frequency_below_which_heat_is_carried_cm-1": {"50%": 49, "90%": 160}, "percent_of_heat_by_frequency_cm-1": {"0 to 25": 17, "25 to 50": 33, "50 to 75": 21, "75 to 100": 8, "100 to 125": 5, "125 to 150": 5, "150 to 175": 3, "175 to 200": 2, "200 to 225": 2, "over 225": 4}, "percent_of_heat_by_branch": {"1": 22, "2": 22, "3": 14, "4": 10, "5": 6, "6": 3, "7 to 42": 23}, "modes_that_carry_the_most_heat": [{"branch": 2, "at": "q = (1/15, 0, −1/7)", "equivalent_wavevectors": 2, "frequency_cm-1": 18, "speed_km_per_s": 2.7, "lifetime_ps": 66, "percent_of_heat": 3.6}, {"branch": 3, "at": "q = (0, 1/5, 0)", "equivalent_wavevectors": 2, "frequency_cm-1": 26, "speed_km_per_s": 3.9, "lifetime_ps": 26, "percent_of_heat": 2.3}, {"branch": 4, "at": "q = (0, 0, 1/7)", "equivalent_wavevectors": 2, "frequency_cm-1": 41, "speed_km_per_s": 4.8, "lifetime_ps": 13, "percent_of_heat": 2.3}, {"branch": 3, "at": "q = (1/15, 0, 0)", "equivalent_wavevectors": 2, "frequency_cm-1": 33, "speed_km_per_s": 4.5, "lifetime_ps": 13, "percent_of_heat": 1.8}, {"branch": 3, "at": "q = (1/15, 1/5, 0)", "equivalent_wavevectors": 4, "frequency_cm-1": 40, "speed_km_per_s": 4.0, "lifetime_ps": 9.3, "percent_of_heat": 1.8}, {"branch": 4, "at": "q = (0, 1/5, 1/7)", "equivalent_wavevectors": 4, "frequency_cm-1": 47, "speed_km_per_s": 4.2, "lifetime_ps": 7.4, "percent_of_heat": 1.6}, {"branch": 1, "at": "q = (0, 1/5, 0)", "equivalent_wavevectors": 2, "frequency_cm-1": 10, "speed_km_per_s": 1.6, "lifetime_ps": 92, "percent_of_heat": 1.4}, {"branch": 1, "at": "q = (1/15, 1/5, 0)", "equivalent_wavevectors": 4, "frequency_cm-1": 21, "speed_km_per_s": 2.2, "lifetime_ps": 23, "percent_of_heat": 1.4}], "heat_capacity_weighted_anharmonic_linewidth_percent_of_frequency": 4.8, "cubic_forces_at_classical_thermal_displacements_percent_of_harmonic": 26, "four_phonon_percent_of_heat_carrying_phonons_scattering": 14, "tunnelling_percent_of_conductivity": 15}, "structure": {"cell": {"a": 3.305, "b": 10.306, "c": 6.121, "beta": 114.6}, "sites": [["Na", "4e", 0.257, 0.1496, 0.5343], ["Ag", "2a", 0, 0, 0], ["F", "4e", 0.0243, 0.6716, 0.6857], ["F", "4e", 0.4277, 0.5607, 0.2053]], "relaxed_in": "r²SCAN", "starting_structure": "a calculated one from the Materials Project"}, "ground_state": {"method": "r²SCAN", "program": "dft", "energy_above_hull_meV_per_atom": 0, "magnetic_order": "antiferromagnetic"}, "notes_on_the_results": {"notes": ["Those differ slightly, which adds to the error of any difference between the runs, and can by itself fail a check.", "The direction of the lowest principal value lies along b.", "The conductivity would be 15% higher without four-phonon scattering, and 1% lower in the relaxation-time approximation.", "Our own correction for the longest sound waves, which phono3py's mesh samples poorly, gives 11% of the conductivity.", "The grains' walls are taken to scatter every phonon. The conductivity in grains includes 0.39 W/(m K) of tunnelling, which was calculated again with the walls' scattering added to the modes' widths. The values by axis within one grain include tunnelling.", "Tunnelling isn't calculated again for the mean values without four-phonon scattering and with one isotope of each element, but is held at 0.39 W/(m K).", "By the fitted force constants, the lowest optical mode at Γ is 35 cm⁻¹, moving the atoms mostly along a, with 56% of its kinetic energy on Ag, 27% on F (14% on F1 and 14% on F2) and 17% on Na; and the lowest mode of the waves that double the cell, at q = (0, 1/2, 0), is 24 cm⁻¹, moving the atoms mostly along a, with 51% of its kinetic energy on Ag, 31% on F (15% on F1 and 15% on F2) and 18% on Na. Under 40 cm⁻¹ the fit can be off by tens of cm⁻¹, and can hide a weak instability. A mode can be low because its atoms are heavy, so these shares needn't show which atom is held most loosely.", "At 300 K its phonons are strongly damped. Heat then also shifts their frequencies, which is left out, and can change the value by a third or more.", "A separate calculation of its harmonic spectrum, by frozen waves, found no imaginary mode at its own wavevectors.", "The remaining notes are on the crystal's structure and ground state.", "Without a U, the gap in r²SCAN of a compound with moments on an open d shell can be several times too narrow."]}, "run_times": {"this_property": ["Drawing of randomly displaced supercells: 3 s on 4 vCPUs (AMD EPYC).", "r²SCAN single point, 51 runs (spin-polarised): from 25 s (84 atoms, 2×2×2 k-mesh) to 3.1 min (140 atoms, 12 k-points) on 16 vCPUs, summing to 58 min.", "r²SCAN single point, 2 runs (112 atoms, spin-polarised): 4.2 min (6 k-points) and 4.8 min (2×2×2 k-mesh) on 16 vCPUs (AMD EPYC).", "r²SCAN single point (112 atoms, 6 k-points, spin-polarised): 19 min on 32 vCPUs (Intel Xeon).", "PBEsol+U single point, 2 runs (28 atoms, 32 k-points, spin-polarised): 21 s each on 4 vCPUs (AMD EPYC).", "PBEsol+U single point (28 atoms, 96 k-points, spin-polarised): 17 s on 16 vCPUs (AMD EPYC).", "PBEsol+U search for the lowest filling of the orbitals (28 atoms, 10 k-points, spin-polarised, light settings): 23 s on 4 vCPUs (AMD EPYC).", "PBEsol+U relaxation (28 atoms, 32 k-points, spin-polarised, 6 steps): 16 s on 16 vCPUs (AMD EPYC).", "PBEsol+U single point with band energies, 2 runs (28 atoms, 96 k-points, spin-polarised): 19 s (bands at 21 k-points) and 30 s (bands at 86 k-points) on 16 vCPUs (AMD EPYC).", "PBEsol+U DFPT permittivity and Born charges with their ground state (28 atoms, 48 k-points, further k-points of its own for the field's response, spin-polarised): 76 s on 16 vCPUs (AMD EPYC).", "phono3py and FourPhonon, phonon Boltzmann transport with three-phonon scattering and randomly sampled four-phonon processes, after a fit of force constants to given forces (14 atoms, 525 three-phonon q-points): 5.9 min on 16 vCPUs (Intel Xeon).", "Together these used 31 vCPU-hours."]}}